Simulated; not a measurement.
{"formula": "Y2ZnAl3", "space_group": "Fmmm", "property": "orbital make-up of the electronic states", "method": {"name": "r²SCAN, with Löwdin's projections of the states", "program": "our DFT code", "known_error": "In our tests on 61 crystals, our DFT code and VASP agreed within 0.05 eV on a centre and 1 point on a share nine times in ten, but another choice of orbitals often changes a share by 10 to 60% of itself, and typically moves a centre by 0.1 eV, or by 0.3 for an early metal's d and 0.7 for a metal's p."}, "notes": ["Our DFT code projects the states on free atoms' orbitals, made orthogonal by Löwdin's method, and our own script averages over energy, so counts and shares are approximate.", "A shell's centre is the mean energy of the middle 80% of its filled states, over all its element's atoms, and its marks are the means around their 10% and 90% points. Its count includes its share of the bonds, so a formally empty shell has one too.", "In our tests against measurement (in arXiv:1505.05245 and arXiv:2007.11150), r²SCAN put the d states of Zn and Cd 1.6 to 3.2 eV too high.", "Energies are from the Fermi level, and states are counted down to −17 eV. A shell may have gaps between its marks, so its centre is a mean and needn't be a level. Weight in a distant band can pull a mark far out, and the centre too.", "Densities of states are of both spins, and are converged to about 5%, except beside narrow peaks and in dips. Those at the Fermi level are averaged over about 0.1 eV, so beside a steep edge they take in its tail.", "The rest of the states lies in shells that aren't named, such as most elements' outer s, or in no orbital, as between the atoms. Most metals' empty p shells aren't projected on, so their neighbours' counts and shares take in part of that weight.", "The d shell of Y is wide enough to take in part of the neighbours' states, so its weight in the filled states and at the Fermi level can be too high."], "values": {"filled_shells": {"Y 4d": {"electrons_per_atom": 2.3, "centre_eV": -1.92, "lower_mark_eV": -5.6, "upper_mark_eV": -0.2}, "Zn 3d": {"electrons_per_atom": 9.9, "centre_eV": -7.43, "lower_mark_eV": -7.6, "upper_mark_eV": -7.2}, "Al 3p": {"electrons_per_atom": 2.4, "centre_eV": -2.5, "lower_mark_eV": -6.0, "upper_mark_eV": -0.7}}, "states_at_the_fermi_level_per_eV_per_atom": 0.44, "mean_states_per_eV_per_atom_in_ranges_from_the_fermi_level": {"−1.5 to 0 eV": 0.57, "−0.3 to 0 eV": 0.53, "0 to 0.3 eV": 0.41, "0 to 1.5 eV": 0.35}, "shares_at_the_fermi_level_percent": {"Y 4d": 61, "Al 3p": 28, "Zn 3d": 1, "the rest": 11}, "states_at_the_fermi_level_per_eV_per_atom_of_its_element": {"Y 4d": 0.81, "Zn 3d": 0.015, "Al 3p": 0.24}}, "structure": {"cell": {"a": 7.197, "b": 8.962, "c": 15.513}, "sites": [["Y", "8f", 0.25, 0.25, 0.25], ["Y", "8g", 0.2492, 0, 0], ["Zn", "8i", 0, 0, 0.1669], ["Al", "8i", 0, 0, 0.3314], ["Al", "16m", 0, 0.2477, 0.0843]], "relaxed_in": "r²SCAN", "starting_structure": "a calculated one from the Alexandria database"}, "ground_state": {"method": "r²SCAN", "program": "our DFT code", "energy_above_hull_meV_per_atom": 14, "magnetic_order": "none"}, "notes_on_the_results": {"notes": ["Within 1.5 eV of the Fermi level the density of states, per eV and atom and averaged over about 0.1 eV, is highest (0.84) at −1.45 eV. It stays above half of that from −2.43 to +0.08 eV, which reaches beyond those 1.5 eV. Within 1.5 eV of the Fermi level it is lowest (0.28) at +1.00 eV."]}, "run_times": {"this_property": ["Our DFT code, r²SCAN single point with density of states (12 atoms, 7×7×7 k-mesh, 13×13×13 k-mesh for the density of states): 32 s on 16 vCPUs (AMD EPYC)."]}}